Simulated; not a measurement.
{"series": "Core levels after a step on amorphous HfO₂ with 6.7 OH per nm²: MCl₄ binds at O–H and loses Cl as HCl", "what_changes": "the central atom M", "about": "These values are gathered from the members' own records, and the series may have further members that aren't given here. A pair of members is compared in the methods that have both. The methods disagree on it if two put it in opposite orders, each by more than any stated margin, and it's otherwise too close to tell if one is within that margin. Signs are counted likewise. A percentage is null where the mean size is within the margin. Agreement between methods doesn't show that they're right.", "quantities": [{"quantity": "Cl 2p3/2 binding energy from the clean face's vacuum level, in eV", "methods_and_checks": ["Plane-wave PAW DFT in VASP 6.6.1, as the difference of total energies with and without a core hole, corrected on a surface for the hole's periodic images. Each functional takes the same structure, which r²SCAN+rVV10 in our DFT code relaxed, mostly from a learned potential's proposal. Each element's binding energies are tied to one measured line, so the functionals' agreement on their size shows little, and it's their changes between members that test them. The runs have a frozen core, and on our test molecules r²SCAN's 2p shifts of Al, Si, P and S were on average 6 to 7% larger than all-electron PySCF's, by up to 0.6 eV, and some metals' were off by as large a share or more. A small shift whose initial- and final-state parts nearly cancel can be off by a larger one. A member with unlike atoms of an element gives the sort that its note names. Unless the quantity names an element, that atom can be of another element from one member to the next, as the one that binds comes first. Outside metals each face has its own zero, its vacuum level, so a change of binding energy between faces includes that of their potentials, and spectra wouldn't show it as it stands. Members can differ in their site and coverage, and their own records have the known errors."], "members": [{"member": "Hf", "note": "2p3/2 of Cl in Cl3Hf, bonded to Hf, and to Hf of the surface; its sort is unchecked against measurements", "r²SCAN": 203.26, "HSE06": 203.29, "PBEsol": 203.26}, {"member": "Zr", "note": "2p3/2 of Cl in Cl3Zr, bonded to Zr, and to Hf of the surface; its sort is unchecked against measurements", "r²SCAN": 203.16, "HSE06": 203.2, "PBEsol": 203.16}], "agreement": {"margin": 0.1, "all methods": {"on_each_member's_sign": {"agree": 2, "disagree": 0}, "on_each_pair's_order": {"agree": 0, "disagree": 0, "too_close_to_tell": 1}}, "HSE06 against r²SCAN": {"on_each_member's_sign": {"agree": 2, "disagree": 0}, "on_each_pair's_order": {"agree": 0, "disagree": 0, "too_close_to_tell": 1}, "mean_difference": 0.035, "mean_absolute_difference_as_percent_of_the_mean_size": 0.0, "mean_absolute_difference_in_changes_between_members_as_percent_of_their_mean_size": null}, "PBEsol against r²SCAN": {"on_each_member's_sign": {"agree": 2, "disagree": 0}, "on_each_pair's_order": {"agree": 0, "disagree": 0, "too_close_to_tell": 1}, "mean_difference": 0.0, "mean_absolute_difference_as_percent_of_the_mean_size": 0.0, "mean_absolute_difference_in_changes_between_members_as_percent_of_their_mean_size": null}}}, {"quantity": "shift from the substrate's own line, of a surface atom that the species has changed, in eV", "methods_and_checks": ["Plane-wave PAW DFT in VASP 6.6.1, as the difference of total energies with and without a core hole, corrected on a surface for the hole's periodic images. Each functional takes the same structure, which r²SCAN+rVV10 in our DFT code relaxed, mostly from a learned potential's proposal. Each element's binding energies are tied to one measured line, so the functionals' agreement on their size shows little, and it's their changes between members that test them. The runs have a frozen core, and on our test molecules r²SCAN's 2p shifts of Al, Si, P and S were on average 6 to 7% larger than all-electron PySCF's, by up to 0.6 eV, and some metals' were off by as large a share or more. A small shift whose initial- and final-state parts nearly cancel can be off by a larger one. A member with unlike atoms of an element gives the sort that its note names. Unless the quantity names an element, that atom can be of another element from one member to the next, as the one that binds comes first. Outside metals each face has its own zero, its vacuum level, so a change of binding energy between faces includes that of their potentials, and spectra wouldn't show it as it stands. Members can differ in their site and coverage, and their own records have the known errors."], "members": [{"member": "Hf", "note": "1s of surface O bonded to Hf, and to Hf of the species; its sort is unchecked against measurements", "r²SCAN": 0.34, "HSE06": 0.33, "PBEsol": 0.29}, {"member": "Zr", "note": "1s of surface O bonded to Hf, and to Zr of the species; its sort is unchecked against measurements", "r²SCAN": 0.39, "HSE06": 0.37, "PBEsol": 0.33}], "agreement": {"margin": 0.1, "all methods": {"on_each_member's_sign": {"agree": 2, "disagree": 0}, "on_each_pair's_order": {"agree": 0, "disagree": 0, "too_close_to_tell": 1}}, "HSE06 against r²SCAN": {"on_each_member's_sign": {"agree": 2, "disagree": 0}, "on_each_pair's_order": {"agree": 0, "disagree": 0, "too_close_to_tell": 1}, "mean_difference": -0.015, "mean_absolute_difference_as_percent_of_the_mean_size": 4.1, "mean_absolute_difference_in_changes_between_members_as_percent_of_their_mean_size": null}, "PBEsol against r²SCAN": {"on_each_member's_sign": {"agree": 2, "disagree": 0}, "on_each_pair's_order": {"agree": 0, "disagree": 0, "too_close_to_tell": 1}, "mean_difference": -0.055, "mean_absolute_difference_as_percent_of_the_mean_size": 15.1, "mean_absolute_difference_in_changes_between_members_as_percent_of_their_mean_size": null}}}]}